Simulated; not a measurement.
{"formula": "BaYZn2Ge2", "space_group": "P-3m1", "property": "relaxed structure and formation energy", "method": {"name": "r²SCAN", "program": "dft", "known_error": "On alloys and other crystals with few anions or none in our tests, it missed measured formation enthalpies by 0.05 eV per atom and volumes by 1.5% on average. Its competing phases and elements may have used any of our builds. Put on one zero, their energies agreed within 0.13 meV per atom in nine of ten, but about one magnetic run in fifty ended in another state."}, "notes": ["A learned potential took the relaxation's first steps, and DFT finished it. No distortion of lower symmetry was looked for, except any that an order of spins or orbitals brings, so the crystal may be unstable against one.", "The hull is built from a list of measured and predicted phases of these elements, in the same method. Most of those were relaxed by a learned potential and then loosely by DFT, which in a few left the potential's cell as it was.", "In our tests the cohesive energies of 22 transition metals missed by 0.4 eV per atom on average, and a compound carries its elements' errors in proportion.", "The states at the Fermi level are averaged over about 0.1 eV.", "Our list of phases has no other structure of this formula, so none was compared."], "values": {"formation_energy_eV_per_atom": -0.659, "energy_above_hull_meV_per_atom": 27, "cohesive_energy_eV_per_atom": 3.47, "band_gap_eV": 0.0, "states_at_fermi_level_per_eV_per_atom": 0.61, "unenhanced_sommerfeld_coefficient_mJ_per_K2_per_mol_of_atoms": 1.44, "density_g_per_cm3": 5.88, "volume_Å3_per_atom": 23.62, "magnetic_order": "none", "dimensions_of_bonding": 3, "is_polar": false, "nearest_neighbours_Å": {"Zn–Ge": 2.46, "Y–Zn": 3.12, "Ba–Ge": 3.54}, "neighbours": {"Ba": "6 Ge at 3.54 Å, 6 Zn at 3.58 Å and 6 Ba at 4.25 Å", "Y": "6 Zn at 3.12 Å and 6 Ge at 3.15 Å", "Zn": "3 Ge at 2.46 Å, 3 Y at 3.12 Å and 3 Ba at 3.58 Å", "Ge": "3 Zn at 2.46 Å, 3 Y at 3.15 Å and 3 Ba at 3.54 Å"}, "lowest_mixture_of_other_formulas": [{"formula": "BaZnGe", "space_group": "P6_3/mmc", "share_of_atoms": 0.5, "formation_energy_eV_per_atom": -0.596, "structure_is_from": "the Materials Project"}, {"formula": "YZnGe", "space_group": "P6_3/mmc", "share_of_atoms": 0.5, "formation_energy_eV_per_atom": -0.776, "structure_is_from": "the Materials Project"}], "energy_above_that_mixture_meV_per_atom": 27}, "structure": {"cell": {"a": 4.252, "c": 9.051}, "sites": [["Ba", "1a", 0, 0, 0], ["Y", "1b", 0, 0, 0.5], ["Zn", "2d", "1/3", "2/3", 0.2876], ["Ge", "2d", "1/3", "2/3", 0.7189]], "relaxed_in": "r²SCAN", "before_relaxation": {"source": "a calculated one from the Alexandria database", "space_group": "P-3m1", "cell": {"a": 4.304, "c": 9.006}, "sites": [["Ba", "1a", 0, 0, 0], ["Y", "1b", 0, 0, 0.5], ["Zn", "2d", "1/3", "2/3", 0.2889], ["Ge", "2d", "1/3", "2/3", 0.7168]]}}, "notes_on_the_results": {"notes": ["The formation energy is relative to bcc Ba, hcp Y (ferromagnetic in r²SCAN, unlike the real metal; the moments lower that metal by about 40 meV per Y atom), hcp Zn and diamond Ge.", "No lower state came from starting with parallel or opposed spins. The first, coarse run had moments, which died in the relaxation."]}, "run_times": {"relaxation_and_ground_state": ["The learned potential PET-MAD, first guess at the structure, which DFT may not use (6 atoms): 17 s on 4 vCPUs (AMD EPYC).", "r²SCAN single point, 8 runs: from 5 s (6 atoms, 243 k-points, light settings) to 17 s (6 atoms, 882 k-points) on 4 vCPUs, summing to 82 s.", "r²SCAN single point, 2 runs (12 atoms, 128 k-points, spin-polarised, light settings): 5 to 17 s each on 16 vCPUs.", "r²SCAN relaxation, 2 runs (6 atoms, 375 k-points, spin-polarised, 5 steps): 11 to 21 s each on 16 vCPUs.", "r²SCAN single point with band energies (6 atoms, 405 k-points, bands at 212 k-points): 17 s on 4 vCPUs (Intel Xeon).", "Together these used 22 vCPU-minutes."]}}